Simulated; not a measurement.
{"formula": "Mg2Zn3SeS4", "space_group": "I-4m2", "property": "point defect", "of": {"defect": "N on Se's site"}, "method": {"name": "r²SCAN supercell at one k-point, searched from several starting structures in PBEsol, corrected for its size, and set against HSE06's band edges", "program": "VASP 6.6.1, with our DFT code for the band edges and the permittivity, and pydefect 0.10.1 for the correction", "known_error": "Twenty-four acceptors' levels were 0.26 eV from measured ones on average, and mostly too deep, and localised holes were up to 0.8 eV too deep; formation energies were 0.5 eV off for Schottky and Frenkel pairs, nearly all in halides, and a like calculation of neutral oxygen vacancies was 0.8 eV off."}, "notes": ["Charges from +1 to −1 were calculated, in a supercell of 90 atoms whose images lie 11.7 Å apart. There, at one mean-value k-point, away from Γ, VASP relaxed nine defect structures with PBEsol, and then, with r²SCAN, the best at each charge that the defect held. A relaxation stops, often at its first step in the second functional, once it is predicted to gain under 4 meV more in the first or 8 meV in the second, and that gain is counted. One that runs out of steps may have up to 50 meV left. The size correction (after Kumagai and Oba) uses a static permittivity of 7.5 to 7.9 by axis.", "The remaining notes are on the crystal's structure and ground state.", "The gap in r²SCAN is typically 20 to 30% too narrow, by our tests."], "caution": "Some of these results are doubtful; see the notes after them.", "values": {"host_band_gap_eV": 3.53, "stable_charges": [0, -1], "further_charges_may_be_stable": true, "transition_levels": [{"charges": "0/-1", "above_valence_band_eV": 1.05, "below_conduction_band_eV": 2.48, "kind": "hole localised at the defect"}], "formation_energy_with_fermi_level_at_valence_band_top_eV": {"+1": 3.13, "0": 2.17, "-1": 3.22}, "formation_energy_with_fermi_level_in_mid_gap_eV": 1.46, "growth_for_these_energies": {"favours_the_defect": "most", "chemical_potentials_from_elements_at_0_K_eV": {"N": -1.03, "Se": -1.7}, "in_equilibrium_with": ["the phases into which the crystal would decompose, in its place", "N₂ gas at 1000 K and 1 bar", "elemental Zn", "solid ZnSe from the Materials Project"]}, "unpaired_electrons": {"0": 1, "-1": 0}, "capture_of_a_carrier": {"charge_before": 0, "captures": "electron", "zero_phonon_line_eV": 2.48, "relaxation_energy_eV": 0.65, "mean_phonon_energy_meV": 41, "huang_rhys_factor": 15.8, "classical_barrier_to_nonradiative_capture_eV": 1.28, "emission_peak_if_radiative_eV": 1.83, "emission_width_at_300_K_eV": 0.47}}, "structure": {"cell": {"a": 3.917, "c": 27.898}, "sites": [["Mg", "4e", 0, 0, 0.1925], ["Zn", "2a", 0, 0, 0], ["Zn", "4e", 0, 0, 0.4066], ["Se", "2c", 0, 0.5, 0.25], ["S", "4f", 0, 0.5, 0.0467], ["S", "4f", 0, 0.5, 0.6403]], "relaxed_in": "r²SCAN", "starting_structure": "a calculated one, made by putting other elements into a structure from the Materials Project or the Crystallography Open Database and relaxing it with the learned potential PET-OMat"}, "ground_state": {"method": "r²SCAN", "program": "our DFT code", "energy_above_hull_meV_per_atom": 41, "magnetic_order": "none"}, "notes_on_the_results": {"notes": ["Aligned by the mean electrostatic potential, HSE06's valence-band top lies 0.45 eV below r²SCAN's, and its conduction-band bottom 0.12 eV above r²SCAN's, whose gap is 2.96 eV with the supercell's settings. Unless it is said below, a deep level stays put while those edges move, so its depth changes by that edge's shift.", "At the level (0/−1) the hole is localised on a single N (one with 4 Mg neighbours). Its energy is taken from the orbital that it empties, in the distorted cell with that orbital filled, since r²SCAN would spread it out, and moves with the valence-band top from r²SCAN to HSE06. It isn't known whether the defect can turn positive, since no starting structure put a second hole into the first one's distortion.", "At a charge of −1, it has 4 Mg at 2.02 Å, where Se had 4 Mg at 2.53 Å. At a charge of 0 the defect has the localised hole. 74% of its orbital is on one N. The N's 4 bonds to Mg, of 2.02 Å, lengthen by 0.12 Å.", "These energies put the crystal 41 meV per atom above its competing phases of other formulas, so it is taken as level with them, which narrows the chemical potentials' range or fixes them.", "At a charge of 0 the defect can capture an electron from the conduction-band bottom, which frees 2.48 eV. The atoms then move, by 2.4 amu^½ Å in mass-weighted distance, and give 0.65 eV to phonons, so the emission peaks at 1.83 eV. Of that relaxation, 0.13 eV is the correction for the cell's size, mostly for the ions' polarisation beyond it. The motion and its forces are only those within the cell. By the forces that set off that motion, the phonons' mean energy is 41 meV, and so the Huang–Rhys factor is 16. That makes the band 0.39 eV wide at half its height in the cold, and 0.47 eV at 300 K. The two states' parabolas cross 1.3 eV up, which is the classical barrier to capture without light. Any error in HSE06's gap passes into these energies. Stiff modes rule the phonons' mean energy, so the Huang–Rhys factor is a lower bound. In our tests in GaN, this method's emission peaks were 0.15 to 0.9 eV too low.", "N₂ is taken as no richer than at 1000 K and 1 bar, and all else is at 0 K. With the Fermi level less than 0.31 eV below the conduction-band bottom its energy is below zero, so it would form until it had pushed the Fermi level back.", "Only the nearest neighbours are listed, so longer bonds may be left out. HSE06 often makes so wide a gap too narrow, by a few tenths of an eV or, in the widest, by over 2 eV, so levels may lie further from one edge or both than is given, and one just inside the true gap may be missed. The edges' error also passes into the formation energies of charged states, and of those with a shallow or localised carrier."]}, "run_times": {"this_property": ["Our DFT code, r²SCAN single point (10 atoms, 49 k-points): 7 s on 4 vCPUs (AMD EPYC).", "Our DFT code, HSE06 single point with band energies (10 atoms, 49 k-points, bands at 2 k-points): 62 s on 16 vCPUs (AMD EPYC).", "Our DFT code, r²SCAN single point with band energies (10 atoms, 144 k-points, bands at 4 k-points): 10 s on 4 vCPUs (AMD EPYC).", "Our DFT code, r²SCAN DFPT Γ-point phonons, permittivity and Born charges with their ground state (10 atoms, 81 k-points, further k-points of its own for the field's response): 51 s on 4 vCPUs (AMD EPYC 9R45).", "pydefect, finite-size charge corrections, 15 runs: 2 to 5 s each on 4 vCPUs (AMD EPYC), summing to 42 s.", "Its runs, timed or not, include those on the perfect crystal, and any on an element, but not those behind its hull of competing phases."]}}